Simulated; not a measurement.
{"case": "Co in place of W at the interface of WSi₂(110) on Si(001)", "method": "The results below are calculated by density functional theory, and not measured. Each follows the name of its functional. The learned potential PET-MAD relaxed 224 starting structures. From its lowest, r²SCAN in our DFT code (PAW, 500 eV, Gaussian smearing of 0.1 eV) relaxed 19 to 0.02 eV/Å on a shifted 3×2 k-mesh, and gave the listed sites' values on 6×4. The slab has a dipole correction. Its two ends are held, at the distance that PET-MAD's relaxation or else the clean cell gave, unless r²SCAN's stress across it was over 0.3 GPa and so reset that. HSE06, also in our DFT code, ran on the whole cell at r²SCAN's structures. Its value is its difference from r²SCAN on 2×1, added to r²SCAN's. Taking that on 2×1 with another shift instead moves the energies and shifts that are given by up to 0.07 eV. For 2 of HSE06's sites our DFT code warned that a state with a gap or unpaired electrons might lie lower, which wasn't pursued. Band edges are the bulk crystal's in the same functional, placed in the cell by the potential at its atoms. A site has spin only where a moment is given. Nothing has spin–orbit coupling.", "check_against_measurements": "This method failed its check against measurements: r²SCAN missed 14 segregation and partition energies at silicides and germanides by 0.46 eV (root mean square), against 0.28 eV for guessing zero, though nearly all of those rest on one study each and about half weren't at equilibrium. Its shifts at the lowest site missed 22 measured changes in the effective barrier, mostly at unknown densities of dopant, by 0.26 eV, against 0.29 eV for guessing no change, and had the right sign for only 11 of the 15 that were 0.1 eV or more. No measurement tested the segregation energy from the semiconductor's interior, which site is lowest, the barriers themselves, or any value in HSE06 or at the lower density.", "numerical_checks": "In 24 cases at contacts, r²SCAN single points in VASP came within 0.08 eV of our DFT code's for one segregation energy each and any shift, and a finer k-mesh moved those by up to 0.04 eV. A longer search found no lower site for that energy but for a form of Se in Si that only a dense sheet can take. A slab thinner by a fifth moved four dopants' energies at one contact by up to 0.07 eV from the semiconductor's interior and 0.13 eV from the metal's.", "limits": "This is one ordered interface at 0 K, with one dopant atom in each cell. It has no steps, dislocations, vacancies, clusters or second phases, which can dominate a real sample, and nothing tests whether so much of the dopant would dissolve.", "interface": "Calculated figures here are r²SCAN's, unless another method is named. WSi₂ (C11b, space group I4/mmm, with a = 3.21 and c = 7.80 Å before straining) is laid with its (110) face on Si(001), and its [1 −1 1] direction along the semiconductor's [1 1 0]. The semiconductor has r²SCAN's own lattice, and the contact is strained to fit it, by +2.3% along that direction and −1.9% across it, with a shear strain of 0.3%. This orientation was picked because it fits a small cell, and needn't be the one in which a real film grows. The Si ends in a plane of 6 Si, with 2 bonds between those atoms. The next plane has 1 Si, and the one over it 10 Si and 5 W. At the interface, 1 Si lies off the contact's own sites, and is counted with it. The bonds from the semiconductor to the contact, up to 1.2 times the sum of the covalent radii, are 6 Si–W of 2.44 to 2.66 Å and 4 Si–Si of 2.41 to 2.55 Å. The slab has 29 Å of the semiconductor under 16 Å of the contact. The contact's far face is held on the strained crystal's sites, and is bare. Hydrogen closes every bond of the semiconductor's far face. The learned potential PET-MAD searched over where each crystal ends and how the two lie, with single atoms of W and Si added or removed, and r²SCAN relaxed 10 of its lowest structures. The lowest of those was taken. Short anneals with that potential then found no lower arrangement of the same atoms. The search may have missed a lower structure, and kept only abrupt ones, so any mixing or further reaction of the two crystals is left out. The structure wasn't compared with a measured one.", "definitions": "The segregation energy is that of the cell with Co on the lowest site found at the interface, less that with it on the lowest found in one side's interior, both in place of W. It is negative where the dopant prefers the interface, which reaches from about 3.6 Å under the boundary to 3.3 Å over it. The boundary is the height at which Si, below, meets WSi₂. The energies in sites count from that lowest site at the interface. Every cell is neutral and has one dopant, so in an interior too the dopants form a sheet. Its carriers can pass to the other side, 1 to 2 nm away, so that reference isn't a bulk crystal's at a set Fermi level. The shift is the doped cell's barrier for electrons less the clean cell's, from the electrostatic potential at the deep atoms of each side, so that it includes any band bending in the first 1 to 2 nm. The barrier for holes changes by as much the other way. A barrier lies between the Fermi level and a band edge of bulk Si, and is negative where the Fermi level is in that band. Co was also tried in place of Si or as an interstitial, with DFT only where the potential put that near the lowest. Sites that replace different atoms are compared at the chemical potentials that the crystals Si and WSi₂ set.", "warnings": ["HSE06 had a coarse k-mesh here, on which other contacts' shifts were up to about 0.1 eV off.", "There is no value at a lower density, so how far the results are from a lone dopant's is untested.", "Some of these results are doubtful; see the notes after them."], "dopant_density_in_1e14_per_cm2": 1.12, "segregation_energy_eV": {"from the interior of WSi₂": {"r2SCAN": -1.41, "HSE06": null}}, "electron_barrier_shift_eV": {"r2SCAN": 0.02, "HSE06": -0.02}, "lowest_site_at_the_interface": {"relaxed_in": "r2SCAN", "place": "the second atomic layer of WSi₂", "sort": "in place of W", "height_over_the_boundary_A": 2.3, "neighbours": "8 Si at 2.36 to 2.87 Å and 2 W at 2.97 to 3.13 Å", "replaces_atom": 154}, "barriers_eV": {"r2SCAN": {"clean": {"for electrons": 0.59, "for holes": 0.19}, "doped": {"for electrons": 0.61, "for holes": 0.17}}, "HSE06": {"clean": {"for electrons": 0.83, "for holes": 0.32}, "doped": {"for electrons": 0.81, "for holes": 0.34}}}, "over_all_sorts_of_site_in_r2SCAN": {"lowest_sort": {"at the interface": "as an interstitial", "inside Si": "as an interstitial", "inside WSi₂": "in place of W"}, "segregation_energy_eV": {"from the interior of Si": -2.67, "from the interior of WSi₂": -1.78}, "electron_barrier_shift_eV": -0.08}, "sites": [{"relaxed_in": "r2SCAN", "place": "the interior of Si", "sort": "as an interstitial", "height_over_the_boundary_A": -13.1, "neighbours": "6 Si at 2.32 to 2.33 Å", "moment_muB": {"r2SCAN": 1.1}, "counts_as_the_interface": false, "energy_eV": {"r2SCAN": 2.3}, "raises_the_upper_ends_levels_against_the_lowers_by_eV": {"r2SCAN": 0.28}}, {"relaxed_in": "r2SCAN", "place": "the interface", "sort": "as an interstitial", "height_over_the_boundary_A": 0.5, "neighbours": "6 Si at 2.16 to 2.30 Å and 2 W at 2.76 to 2.90 Å", "counts_as_the_interface": true, "energy_eV": {"r2SCAN": -0.37, "HSE06": -0.36}, "electron_barrier_shift_eV": {"r2SCAN": -0.08, "HSE06": -0.12}}, {"relaxed_in": "r2SCAN", "place": "the interface", "sort": "as an interstitial", "height_over_the_boundary_A": 0.5, "neighbours": "6 Si at 2.18 to 2.26 Å and 2 W at 2.76 to 2.92 Å", "largest_move_of_another_atom_A": 0.7, "counts_as_the_interface": true, "energy_eV": {"r2SCAN": -0.34}, "electron_barrier_shift_eV": {"r2SCAN": -0.11}}, {"relaxed_in": "r2SCAN", "place": "the second atomic layer of WSi₂", "sort": "in place of W", "height_over_the_boundary_A": 2.3, "neighbours": "9 Si at 2.38 to 2.67 Å and 2 W at 3.03 to 3.06 Å", "replaces_atom": 163, "counts_as_the_interface": true, "energy_eV": {"r2SCAN": 0.18}, "electron_barrier_shift_eV": {"r2SCAN": 0.05}}, {"relaxed_in": "r2SCAN", "place": "the second atomic layer of WSi₂", "sort": "in place of W", "height_over_the_boundary_A": 2.3, "neighbours": "9 Si at 2.38 to 2.69 Å and 2 W at 3.04 Å", "replaces_atom": 163, "counts_as_the_interface": true, "energy_eV": {"r2SCAN": 0.37}, "electron_barrier_shift_eV": {"r2SCAN": -0.08}}, {"relaxed_in": "r2SCAN", "place": "the second atomic layer of WSi₂", "sort": "in place of W", "height_over_the_boundary_A": 2.3, "neighbours": "9 Si at 2.33 to 2.99 Å and 2 W at 2.95 to 3.12 Å", "replaces_atom": 181, "counts_as_the_interface": true, "energy_eV": {"r2SCAN": 0.43}, "electron_barrier_shift_eV": {"r2SCAN": 0.02}}, {"relaxed_in": "r2SCAN", "place": "the second atomic layer of WSi₂", "sort": "in place of W", "height_over_the_boundary_A": 2.3, "neighbours": "8 Si at 2.36 to 2.87 Å and 2 W at 2.97 to 3.13 Å", "replaces_atom": 154, "counts_as_the_interface": true, "energy_eV": {"r2SCAN": 0.0, "HSE06": 0.0}, "electron_barrier_shift_eV": {"r2SCAN": 0.02, "HSE06": -0.02}}, {"relaxed_in": "r2SCAN", "place": "the interior of WSi₂", "sort": "in place of W", "height_over_the_boundary_A": 8.9, "neighbours": "10 Si at 2.53 to 2.68 Å and 4 W at 3.16 to 3.17 Å", "replaces_atom": 216, "moment_muB": {"r2SCAN": 2.1}, "counts_as_the_interface": false, "energy_eV": {"r2SCAN": 1.41, "HSE06": null}}], "change_in_an_electrons_potential_energy": {"about": "In r²SCAN, with the dopant on that lowest site: the median over the other atoms in slices of 4 Å, against the deep atoms of Si.", "height_over_the_boundary_A": [-29, -26, -22, -18, -14, -10, -6, -2, 2, 6, 10, 15], "eV": [0.0, 0.0, 0.0, 0.0, 0.0, 0.0, 0.0, -0.03, -0.09, -0.06, -0.02, 0.0]}, "why_null": ["For HSE06's segregation energy from WSi₂ and an energy in sites: the metal took on a moment far from the dopant, which the clean cell wasn't allowed."], "structures": {"about": "Cartesian positions in Å, both relaxed in r²SCAN. The doped one has the lowest site at the interface, and began from PET-MAD's relaxed structure. Atoms count from 1.", "cell": [[-7.6993, 0.0, 0.0], [-3.8496, -11.5489, 0.0], [0.0, 0.0, 58.7165]], "boundary_z": 36.51, "held_atoms": [1, 2, 9, 10, 17, 18, 25, 26, 33, 34, 41, 42, 49, 50, 51, 52, 53, 54, 55, 56, 57, 58, 59, 60, 196, 198, 199, 200, 201, 202, 208, 210, 211, 212, 213, 214, 220, 222, 223, 224, 225, 226, 232, 234, 235, 236, 237, 238, 244, 246, 247, 248, 249, 250], "clean": ["Si -3.859 -9.932 7.873", "Si -5.785 -1.885 9.159", "Si -9.632 -11.513 10.518", "Si -3.857 -3.852 11.878", "Si -3.856 -1.927 13.238", "Si -1.930 -5.773 14.601", "Si -1.929 -3.848 15.961", "Si -7.703 -7.699 17.323", "Si -3.859 -6.082 7.873", "Si -9.634 -9.584 9.159", "Si -9.632 -7.663 10.518", "Si -3.857 -0.002 11.878", "Si -7.705 -9.626 13.239", "Si -1.930 -1.924 14.600", "Si -1.929 0.001 15.960", "Si -7.703 -3.848 17.323", "Si -7.709 -9.932 7.874", "Si -1.935 -1.885 9.159", "Si -5.782 -11.513 10.518", "Si -7.707 -3.852 11.878", "Si -7.705 -1.927 13.238", "Si -5.780 -5.773 14.601", "Si -5.778 -3.848 15.961", "Si -3.853 -7.699 17.323", "Si -7.709 -6.082 7.873", "Si -5.784 -9.584 9.159", "Si -5.782 -7.664 10.518", "Si -0.007 -0.002 11.878", "Si -3.856 -9.626 13.239", "Si -5.780 -1.924 14.599", "Si -5.779 0.001 15.960", "Si -3.853 -3.848 17.323", "Si -7.709 -2.233 7.873", "Si -5.784 -5.735 9.158", "Si -5.783 -3.814 10.518", "Si -3.857 -7.701 11.878", "Si -3.856 -5.776 13.239", "Si -9.630 -9.623 14.600", "Si -9.628 -7.698 15.961", "Si -3.853 0.001 17.321", "Si -3.860 -2.232 7.873", "Si -1.935 -5.735 9.158", "Si -1.933 -3.814 10.518", "Si -7.707 -7.701 11.878", "Si -7.705 -5.776 13.239", "Si -5.780 -9.623 14.600", "Si -5.778 -7.698 15.961", "Si -0.004 0.000 17.322", "H -3.859 -11.405 7.671", "H -3.859 -9.365 6.501", "H -3.859 -5.514 6.500", "H -3.860 -7.555 7.669", "H -7.709 -9.366 6.501", "H -7.709 -11.405 7.672", "H -7.709 -7.556 7.669", "H -7.709 -5.515 6.500", "H -7.709 -3.706 7.670", "H -7.709 -1.666 6.500", "H -3.860 -1.665 6.500", "H -3.859 -3.705 7.670", "Si -7.701 -5.773 18.683", "Si -5.776 -9.625 20.045", "Si -5.774 -7.700 21.403", "Si -3.850 -11.547 22.775", "Si -3.846 -9.618 24.134", "Si -5.771 -1.928 25.496", "Si -9.614 -11.547 26.852", "Si -3.850 -3.865 28.211", "Si -7.701 -1.923 18.684", "Si -5.776 -5.773 20.045", "Si -5.775 -3.847 21.405", "Si -3.849 -7.701 22.763", "Si -3.850 -5.778 24.123", "Si -9.616 -9.620 25.493", "Si -9.612 -7.689 26.847", "Si -7.691 -11.539 28.219", "Si -3.852 -5.773 18.683", "Si -9.626 -9.625 20.045", "Si -9.624 -7.700 21.402", "Si -3.848 0.000 22.772", "Si -7.694 -9.620 24.129", "Si -1.924 -1.926 25.498", "Si -5.771 -11.540 26.851", "Si -7.697 -3.874 28.206", "Si -3.852 -1.922 18.684", "Si -1.926 -5.773 20.045", "Si -1.926 -3.848 21.406", "Si -7.699 -7.699 22.763", "Si -7.699 -5.773 24.119", "Si -5.772 -9.613 25.496", "Si -5.778 -7.687 26.862", "Si -3.843 -11.544 28.205", "Si -7.701 -9.625 18.683", "Si -1.927 -1.923 20.046", "Si -1.924 0.001 21.410", "Si -7.699 -3.845 22.766", "Si -7.698 -1.924 24.135", "Si -5.777 -5.778 25.481", "Si -5.772 -3.863 26.847", "Si -3.836 -7.678 28.200", "Si -3.852 -9.625 18.683", "Si -5.776 -1.921 20.046", "Si -9.624 -11.547 21.411", "Si -3.850 -3.849 22.768", "Si -3.847 -1.927 24.133", "Si -1.922 -5.775 25.478", "Si -1.925 -3.862 26.849", "Si -7.703 -7.688 28.235", "Si -3.843 -1.934 29.552", "Si -1.915 -5.759 30.998", "Si -1.865 -3.809 32.357", "Si -7.686 -7.743 33.698", "Si -7.615 -5.819 35.029", "Si -5.830 -9.978 36.377", "Si -7.712 -9.616 29.594", "Si -1.910 -1.951 30.899", "Si -1.946 -0.008 32.196", "Si -7.570 -3.871 33.666", "Si -7.629 -1.985 35.102", "Si -7.695 -1.941 29.536", "Si -5.743 -5.791 30.966", "Si -5.698 -3.829 32.271", "Si -3.848 -7.702 33.745", "Si -3.809 -5.706 35.059", "Si -9.666 -10.299 36.232", "Si -3.846 -9.600 29.543", "Si -5.777 -1.930 30.890", "Si -5.871 -0.021 32.250", "Si -3.818 -3.772 33.709", "Si -3.863 -1.732 34.974", "Si -9.541 -5.638 36.378", "Si -3.825 -5.777 29.597", "Si -9.660 -9.606 30.946", "Si -9.631 -7.699 32.352", "Si -7.743 -11.502 33.479", "Si -7.717 -9.713 34.992", "Si -2.394 -0.835 36.584", "Si -7.690 -5.770 29.617", "Si -5.753 -9.601 30.909", "Si -5.754 -7.723 32.338", "Si -0.096 -0.054 33.645", "Si -3.905 -9.700 35.030", "Si -5.749 -1.143 36.285", "Si -4.733 -11.378 38.535", "W -2.192 -2.159 38.755", "Si -6.703 -10.239 40.854", "Si -3.483 -9.100 38.624", "W -4.146 -0.997 40.884", "Si -8.623 -9.089 43.136", "Si -5.411 -7.937 40.877", "W -9.902 -11.409 43.165", "Si -7.344 -6.800 43.137", "Si -4.757 -2.187 38.504", "W -6.052 -4.476 38.666", "Si -6.702 -0.994 40.865", "Si -7.362 -11.358 38.553", "W -7.973 -3.323 40.913", "Si -4.770 -11.390 43.148", "Si -9.256 -10.248 40.815", "W -2.205 -2.167 43.164", "Si -3.492 -9.110 43.139", "Si -4.733 -6.825 38.533", "W -6.044 -9.110 38.731", "Si -6.699 -5.640 40.864", "Si -3.510 -4.477 38.669", "W -7.990 -7.931 40.917", "Si -8.619 -4.470 43.154", "Si -5.409 -3.320 40.867", "W -9.910 -6.786 43.174", "Si -7.334 -2.177 43.144", "Si -8.592 -4.513 38.668", "W -9.892 -6.735 38.684", "Si -2.860 -3.321 40.901", "Si -7.336 -2.198 38.634", "W -4.142 -5.634 40.918", "Si -4.769 -2.151 43.139", "Si -1.560 -0.989 40.881", "W -6.057 -4.475 43.172", "Si -7.344 -11.418 43.130", "Si -8.620 -9.021 38.434", "W -9.916 -11.390 38.593", "Si -2.854 -7.940 40.876", "Si -7.331 -6.887 38.595", "W -4.119 -10.256 40.919", "Si -4.773 -6.778 43.153", "Si -9.274 -5.647 40.875", "W -6.057 -9.100 43.171", "Si -3.493 -4.490 43.149", "Si -1.346 -3.157 36.653", "Si -5.716 -5.312 36.401", "Si -2.846 -7.933 45.414", "W -4.130 -10.253 45.430", "Si -4.769 -6.777 47.685", "Si -9.265 -5.645 45.417", "W -6.054 -9.098 47.687", "Si -6.692 -5.619 49.948", "Si -3.489 -4.489 47.685", "W -7.977 -7.943 49.948", "Si -8.617 -4.464 52.216", "Si -5.412 -3.338 49.948", "W -9.902 -6.788 52.216", "Si -7.337 -2.183 52.217", "Si -6.697 -10.242 45.411", "W -4.129 -1.014 45.426", "Si -8.618 -9.087 47.683", "Si -5.417 -7.956 45.415", "W -9.903 -11.408 47.685", "Si -2.842 -7.928 49.948", "Si -7.339 -6.800 47.684", "W -4.127 -10.253 49.948", "Si -4.767 -6.774 52.216", "Si -9.262 -5.647 49.948", "W -6.052 -9.098 52.216", "Si -3.488 -4.493 52.217", "Si -2.845 -3.311 45.418", "W -4.131 -5.633 45.433", "Si -4.768 -2.155 47.685", "Si -1.564 -1.023 45.417", "W -6.053 -4.477 47.687", "Si -6.692 -0.999 49.948", "Si -7.339 -11.420 47.685", "W -7.977 -3.323 49.948", "Si -4.767 -11.393 52.216", "Si -9.262 -10.267 49.948", "W -2.203 -2.168 52.216", "Si -3.488 -9.112 52.217", "Si -6.694 -1.000 45.411", "W -7.981 -3.321 45.428", "Si -4.769 -11.395 47.685", "Si -9.264 -10.264 45.411", "W -2.204 -2.167 47.687", "Si -6.692 -10.238 49.948", "Si -3.489 -9.110 47.686", "W -4.127 -1.014 49.948", "Si -8.617 -9.083 52.216", "Si -5.412 -7.957 49.948", "W -9.902 -11.408 52.216", "Si -7.337 -6.802 52.217", "Si -6.695 -5.622 45.413", "W -7.981 -7.943 45.430", "Si -8.618 -4.466 47.685", "Si -5.414 -3.333 45.413", "W -9.903 -6.788 47.688", "Si -2.842 -3.309 49.948", "Si -7.338 -2.179 47.685", "W -4.127 -5.633 49.948", "Si -4.767 -2.154 52.216", "Si -1.563 -1.028 49.948", "W -6.052 -4.478 52.216", "Si -7.337 -11.422 52.217"], "doped": ["Si -3.859 -9.932 7.948", "Si -5.785 -1.885 9.234", "Si -9.626 -11.512 10.592", "Si -3.849 -3.846 11.951", "Si -3.843 -1.920 13.310", "Si -1.916 -5.763 14.671", "Si -1.909 -3.837 16.031", "Si -7.682 -7.684 17.392", "Si -3.859 -6.082 7.948", "Si -9.634 -9.584 9.234", "Si -9.626 -7.662 10.592", "Si -3.849 0.004 11.951", "Si -7.693 -9.619 13.310", "Si -1.916 -1.914 14.670", "Si -1.909 0.012 16.029", "Si -7.681 -3.834 17.391", "Si -7.709 -9.932 7.949", "Si -1.935 -1.885 9.234", "Si -5.776 -11.512 10.592", "Si -7.699 -3.847 11.951", "Si -7.693 -1.920 13.310", "Si -5.766 -5.763 14.671", "Si -5.759 -3.837 16.031", "Si -3.832 -7.684 17.392", "Si -7.709 -6.082 7.948", "Si -5.784 -9.584 9.234", "Si -5.776 -7.662 10.592", "Si 0.000 0.004 11.951", "Si -3.843 -9.619 13.310", "Si -5.766 -1.914 14.670", "Si -5.759 0.012 16.029", "Si -3.832 -3.833 17.391", "Si -7.709 -2.233 7.948", "Si -5.784 -5.735 9.233", "Si -5.776 -3.814 10.592", "Si -3.849 -7.695 11.951", "Si -3.843 -5.770 13.311", "Si -9.615 -9.613 14.671", "Si -9.609 -7.687 16.031", "Si -3.832 0.015 17.389", "Si -3.860 -2.232 7.948", "Si -1.935 -5.735 9.233", "Si -1.927 -3.813 10.592", "Si -7.699 -7.695 11.951", "Si -7.693 -5.770 13.311", "Si -5.766 -9.613 14.671", "Si -5.759 -7.687 16.031", "Si 0.017 0.015 17.390", "H -3.859 -11.405 7.746", "H -3.859 -9.365 6.576", "H -3.859 -5.514 6.575", "H -3.860 -7.555 7.744", "H -7.709 -9.365 6.576", "H -7.709 -11.405 7.747", "H -7.709 -7.555 7.744", "H -7.709 -5.515 6.575", "H -7.709 -3.706 7.745", "H -7.709 -1.666 6.575", "H -3.860 -1.665 6.575", "H -3.859 -3.705 7.745", "Si -7.675 -5.757 18.751", "Si -5.748 -9.607 20.110", "Si -5.741 -7.680 21.467", "Si -3.815 -11.523 22.839", "Si -3.806 -9.594 24.197", "Si -5.729 -1.898 25.562", "Si -9.564 -11.514 26.915", "Si -3.804 -3.837 28.270", "Si -7.675 -1.907 18.751", "Si -5.748 -5.752 20.112", "Si -5.742 -3.825 21.472", "Si -3.814 -7.678 22.826", "Si -3.812 -5.754 24.184", "Si -9.573 -9.591 25.553", "Si -9.566 -7.659 26.905", "Si -7.643 -11.502 28.290", "Si -3.826 -5.756 18.751", "Si -9.598 -9.607 20.111", "Si -9.592 -7.679 21.466", "Si -3.813 0.024 22.836", "Si -7.654 -9.594 24.190", "Si -1.883 -1.894 25.566", "Si -5.725 -11.505 26.918", "Si -7.652 -3.847 28.262", "Si -3.826 -1.906 18.751", "Si -1.899 -5.753 20.111", "Si -1.893 -3.826 21.472", "Si -7.665 -7.675 22.825", "Si -7.660 -5.748 24.179", "Si -5.731 -9.585 25.556", "Si -5.733 -7.659 26.921", "Si -3.790 -11.501 28.266", "Si -7.675 -9.609 18.750", "Si -1.899 -1.903 20.112", "Si -1.891 0.021 21.475", "Si -7.665 -3.819 22.831", "Si -7.659 -1.897 24.202", "Si -5.737 -5.751 25.541", "Si -5.728 -3.837 26.906", "Si -3.789 -7.644 28.256", "Si -3.826 -9.609 18.750", "Si -5.748 -1.902 20.112", "Si -9.592 -11.527 21.476", "Si -3.816 -3.824 22.833", "Si -3.807 -1.900 24.199", "Si -1.883 -5.747 25.536", "Si -1.881 -3.835 26.908", "Si -7.656 -7.657 28.292", "Si -3.786 -1.906 29.610", "Si -1.860 -5.728 31.054", "Si -1.766 -3.781 32.401", "Si -7.615 -7.686 33.795", "Si -7.450 -5.781 35.172", "Si -5.815 -9.980 36.385", "Si -7.666 -9.573 29.665", "Si -1.843 -1.921 30.947", "Si -1.901 0.027 32.233", "Si -7.476 -3.875 33.732", "Si -7.588 -1.973 35.123", "Si -7.641 -1.907 29.577", "Si -5.688 -5.762 31.025", "Si -5.627 -3.793 32.318", "Si -3.806 -7.619 33.849", "Si -3.738 -5.560 35.137", "Si -9.647 -10.321 36.256", "Si -3.791 -9.555 29.608", "Si -5.728 -1.899 30.933", "Si -5.838 0.012 32.285", "Si -3.722 -3.717 33.718", "Si -3.813 -1.694 34.974", "Si -9.438 -5.617 36.403", "Si -3.773 -5.748 29.656", "Si -9.613 -9.546 31.026", "Si -9.577 -7.634 32.454", "Si -7.709 -11.460 33.496", "Si -7.696 -9.694 35.026", "Si -2.374 -0.818 36.597", "Si -7.636 -5.742 29.676", "Si -5.700 -9.553 30.971", "Si -5.697 -7.683 32.415", "Si -0.057 -0.026 33.681", "Si -3.871 -9.671 35.070", "Si -5.702 -1.178 36.307", "Si -4.733 -11.395 38.530", "W -2.204 -2.212 38.742", "Si -6.700 -10.255 40.874", "Si -3.464 -9.135 38.671", "W -4.161 -1.019 40.861", "Si -8.626 -9.088 43.142", "Si -5.410 -7.925 40.854", "W -9.905 -11.417 43.162", "Si -7.342 -6.798 43.129", "Si -4.812 -2.221 38.539", "Co -6.099 -4.345 38.855", "Si -6.712 -1.001 40.889", "Si -7.371 -11.384 38.549", "W -7.976 -3.327 40.915", "Si -4.777 -11.396 43.156", "Si -9.259 -10.256 40.832", "W -2.212 -2.168 43.163", "Si -3.496 -9.114 43.136", "Si -4.682 -7.064 38.145", "W -6.061 -9.131 38.745", "Si -6.675 -5.627 40.829", "Si -3.578 -4.500 38.701", "W -7.983 -7.927 40.908", "Si -8.624 -4.473 43.161", "Si -5.426 -3.340 40.886", "W -9.910 -6.792 43.166", "Si -7.341 -2.185 43.154", "Si -8.541 -4.518 38.675", "W -9.883 -6.737 38.686", "Si -2.869 -3.333 40.907", "Si -7.333 -2.229 38.672", "W -4.140 -5.623 40.930", "Si -4.774 -2.159 43.143", "Si -1.573 -1.007 40.877", "W -6.066 -4.478 43.169", "Si -7.350 -11.428 43.137", "Si -8.617 -9.042 38.452", "W -9.923 -11.391 38.613", "Si -2.865 -7.930 40.870", "Si -7.340 -6.926 38.616", "W -4.123 -10.267 40.915", "Si -4.777 -6.783 43.162", "Si -9.267 -5.648 40.881", "W -6.062 -9.103 43.162", "Si -3.500 -4.500 43.138", "Si -1.333 -3.138 36.640", "Si -5.554 -5.464 36.686", "Si -2.850 -7.936 45.416", "W -4.133 -10.256 45.427", "Si -4.771 -6.778 47.686", "Si -9.269 -5.649 45.418", "W -6.056 -9.100 47.685", "Si -6.692 -5.619 49.948", "Si -3.491 -4.491 47.687", "W -7.977 -7.943 49.948", "Si -8.617 -4.464 52.216", "Si -5.412 -3.338 49.948", "W -9.902 -6.788 52.216", "Si -7.337 -2.183 52.217", "Si -6.699 -10.243 45.410", "W -4.132 -1.019 45.424", "Si -8.620 -9.087 47.684", "Si -5.419 -7.959 45.417", "W -9.905 -11.409 47.684", "Si -2.842 -7.928 49.948", "Si -7.341 -6.802 47.685", "W -4.127 -10.253 49.948", "Si -4.767 -6.774 52.216", "Si -9.262 -5.647 49.948", "W -6.052 -9.098 52.216", "Si -3.488 -4.493 52.217", "Si -2.850 -3.316 45.419", "W -4.134 -5.637 45.430", "Si -4.770 -2.157 47.686", "Si -1.568 -1.027 45.419", "W -6.055 -4.479 47.685", "Si -6.692 -0.999 49.948", "Si -7.340 -11.422 47.686", "W -7.977 -3.323 49.948", "Si -4.767 -11.393 52.216", "Si -9.262 -10.267 49.948", "W -2.203 -2.168 52.216", "Si -3.488 -9.112 52.217", "Si -6.697 -1.003 45.415", "W -7.986 -3.325 45.429", "Si -4.770 -11.396 47.686", "Si -9.268 -10.268 45.414", "W -2.206 -2.169 47.685", "Si -6.692 -10.238 49.948", "Si -3.491 -9.112 47.687", "W -4.127 -1.014 49.948", "Si -8.617 -9.083 52.216", "Si -5.412 -7.957 49.948", "W -9.902 -11.408 52.216", "Si -7.337 -6.802 52.217", "Si -6.699 -5.625 45.416", "W -7.984 -7.945 45.424", "Si -8.620 -4.467 47.686", "Si -5.418 -3.339 45.415", "W -9.905 -6.790 47.686", "Si -2.842 -3.309 49.948", "Si -7.340 -2.181 47.688", "W -4.127 -5.633 49.948", "Si -4.767 -2.154 52.216", "Si -1.563 -1.028 49.948", "W -6.052 -4.478 52.216", "Si -7.337 -11.422 52.217"]}, "notes_on_the_results": {"warnings": ["At the interface r²SCAN puts Co 0.37 eV lower as an interstitial, so the main values aren't those of its lowest site."]}, "run_times": ["r²SCAN relaxation in our DFT code, 8 runs (250 atoms): 334 to 570 s each on 16 vCPUs (AMD EPYC, Intel Xeon).", "search of the dopant's sites with the learned potential PET-MAD (250 atoms): 918 s on 16 vCPUs (AMD EPYC).", "r²SCAN relaxation in our DFT code, 18 runs (250 to 251 atoms): 504 to 1,531 s each on 32 vCPUs (AMD EPYC, Intel Xeon).", "r²SCAN single point in our DFT code, 12 runs (2 to 251 atoms): 3 to 878 s each on 16 vCPUs (AMD EPYC, Intel Xeon).", "r²SCAN relaxation in our DFT code (250 atoms): 5,725 s on 32 vCPUs (AMD EPYC).", "r²SCAN single point in our DFT code, 6 runs (250 to 251 atoms): 365 to 512 s each on 32 vCPUs (AMD EPYC, Intel Xeon).", "run in our DFT code that needed a larger machine, 2 runs (250 to 251 atoms): 592 to 906 s each on 60 vCPUs (Intel Xeon).", "r²SCAN single point in our DFT code, 2 runs (250 to 251 atoms): 554 to 840 s each on 60 vCPUs (AMD EPYC, Intel Xeon).", "HSE06 single point in our DFT code, 2 runs (2 to 250 atoms): 7 to 229 s each on 16 vCPUs (AMD EPYC).", "HSE06 single point in our DFT code, 6 runs (250 to 251 atoms): 145 to 441 s each on 32 vCPUs (AMD EPYC).", "run in our DFT code that needed a larger machine, 2 runs (250 atoms): 519 to 741 s each on 32 vCPUs (AMD EPYC).", "HSE06 single point in our DFT code, 2 runs (250 atoms): 527 to 1,098 s each on 60 vCPUs (Intel Xeon).", "HSE06 single point in our DFT code (3 atoms): 34 s on 16 vCPUs (AMD EPYC).", "r²SCAN band edges of a bulk crystal in our DFT code, 2 runs (2 atoms): 5 s each on 16 vCPUs (AMD EPYC).", "HSE06 band edges of a bulk crystal in our DFT code (2 atoms): 7 s on 16 vCPUs (AMD EPYC)."]}